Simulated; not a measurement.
{"formula": "KPdCl3", "space_group": "C2/m", "property": "electric field gradients and quadrupole couplings", "method": {"name": "r²SCAN+rVV10", "program": "dft", "known_error": "In our tests on 74 crystals, 83 quadrupole couplings of various elements lay typically 10% from the measured ones, and within 25% four times in five, though small ones can be far off."}, "notes": ["The gradients are for atoms at rest. Vzz is the tensor's principal value of largest size. A coupling is the size of eQVzz/h, for the isotope's tabulated quadrupole moment Q (Stone, IAEA, INDC(NDS)-0833, 2021). A site's number counts its element's sites in the structure's order.", "The remaining notes are on the crystal's structure and ground state.", "In our tests on compounds of Rh, Ir, Pd, Pt or Au with oxygen or a halogen, the gap in r²SCAN+rVV10 was typically 30 to 50% narrower than HSE06's, which may itself be too wide."], "values": {"sites": {"K": {"Vzz_1e21_V_per_m2": -1.03, "asymmetry": 0.65, "isotope": "39K", "quadrupole_coupling_size_MHz": 1.5, "highest_NQR_line_MHz": 0.803}, "Pd": {"Vzz_1e21_V_per_m2": null}, "Cl1": {"Vzz_1e21_V_per_m2": -16.1, "asymmetry": 0.24, "Vzz_axis": "at 90° to its shortest bond (to Pd)", "isotope": "35Cl", "quadrupole_coupling_size_MHz": 31.7, "highest_NQR_line_MHz": 16.0}, "Cl2": {"Vzz_1e21_V_per_m2": 19.7, "asymmetry": 0.12, "Vzz_axis": "towards a neighbouring Pd", "isotope": "35Cl", "quadrupole_coupling_size_MHz": 38.9, "highest_NQR_line_MHz": 19.5}}}, "structure": {"cell": {"a": 11.404, "b": 10.179, "c": 5.052, "beta": 101.85}, "sites": [["K", "4i", 0.1335, 0, 0.7877], ["Pd", "4g", 0, 0.3339, 0], ["Cl", "4i", 0.3982, 0, 0.7302], ["Cl", "8j", 0.1124, 0.1784, 0.2659]], "relaxed_in": "r²SCAN+rVV10", "starting_structure": "a calculated one from the Alexandria database"}, "ground_state": {"method": "r²SCAN+rVV10", "program": "dft", "energy_above_hull_meV_per_atom": 76, "magnetic_order": "none"}, "notes_on_the_results": {"notes": ["In 10²¹ V/m², Vzz comes out as −20.7 (asymmetry 0.00) at Pd. That isn't given as a value, since it's what is left of large parts that cancel, on which our codes have disagreed.", "By Löwdin's projections, Cl1's p orbital along the axis of Vzz holds 1.97 electrons, and the two across it 1.70 each on average; Cl2's p orbital along the axis of Vzz holds 1.62 electrons, and the two across it 1.96 each on average. These counts move charge from anions to cations, so they compare only between sites with like neighbours, and to about 0.03 electron. In our tests such counts followed large changes of a gradient, but not always those of about 10%.", "The remaining notes are on the crystal's structure and ground state.", "Another structure of this formula, one built by analogy in space group Ibam, lies 30 meV per atom below the crystal."]}, "run_times": {"this_property": ["r²SCAN+rVV10 single point with electric field gradients (10 atoms, 144 k-points): 12 s on 16 vCPUs (Intel Xeon).", "r²SCAN+rVV10 single point (10 atoms, 144 k-points): 9 s on 16 vCPUs (Intel Xeon).", "Together these used 5.6 vCPU-minutes."]}}